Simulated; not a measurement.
{"formula": "LaPd2Al2", "space_group": "I4/mmm", "property": "electric field gradients and quadrupole couplings", "method": {"name": "r²SCAN", "program": "our DFT code", "known_error": "In our tests on 74 crystals, 83 quadrupole couplings of various elements lay typically 10% from the measured ones, and within 25% four times in five, though small ones can be far off."}, "notes": ["The gradients are for atoms at rest. Vzz is the tensor's principal value of largest size. A coupling is the size of eQVzz/h, for the isotope's tabulated quadrupole moment Q (Stone, IAEA, INDC(NDS)-0833, 2021).", "The gradient at Pd is what is left of large parts that cancel. In our repeats of gradients over 0.3 × 10²¹ V/m² that passed our other checks, our DFT code's and VASP's sizes differed by over a quarter at 3 of 36 sites of Pd and 12 of 55 of Pt."], "caution": "Some of these results are doubtful; see the notes after them.", "values": {"sites": {"La": {"Vzz_1e21_V_per_m2": 8.36, "asymmetry": 0.0, "isotope": "139La", "quadrupole_coupling_size_MHz": 41.6, "highest_NQR_line_MHz": 8.92}, "Pd": {"Vzz_1e21_V_per_m2": -2.38, "asymmetry": 0.0, "isotope": "105Pd", "quadrupole_coupling_size_MHz": 38.0, "highest_NQR_line_MHz": 11.4}, "Al": {"Vzz_1e21_V_per_m2": -0.87, "asymmetry": 0.0, "Vzz_axis": "along c", "isotope": "27Al", "quadrupole_coupling_size_MHz": 3.07, "highest_NQR_line_MHz": 0.921}}}, "structure": {"cell": {"a": 4.222, "c": 11.137}, "sites": [["La", "2a", 0, 0, 0], ["Pd", "4e", 0, 0, 0.3757], ["Al", "4d", 0, 0.5, 0.25]], "relaxed_in": "r²SCAN", "starting_structure": "a calculated one from the Alexandria database"}, "ground_state": {"method": "r²SCAN", "program": "our DFT code", "energy_above_hull_meV_per_atom": 21, "magnetic_order": "none"}, "notes_on_the_results": {"notes": ["By Löwdin's projections, Al's p orbital along the axis of Vzz holds 0.81 electrons, and the two across it 0.70 each on average. These counts move charge from anions to cations, so they compare only between sites with like neighbours, and to about 0.03 electron. In our tests an imbalance of under 0.2 electron followed the gradient poorly.", "At La and Pd, a coarser mesh of k-points may change the gradient by up to a quarter, or by 0.04 × 10²¹ V/m² where it is small.", "The remaining notes are on the crystal's structure and ground state.", "Another structure of this formula, one from the Materials Project in space group P4/nmm, lies 19 meV per atom below the crystal."]}, "run_times": {"this_property": ["Our DFT code, r²SCAN single point with electric field gradients, 2 runs (5 atoms): 11 s (1,944 k-points) and 18 s (4,000 k-points) on 4 vCPUs (AMD EPYC).", "Our DFT code, r²SCAN single point (5 atoms, 864 k-points): 7 s on 4 vCPUs (AMD EPYC).", "Together these used 2.4 vCPU-minutes."]}}